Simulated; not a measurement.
{"formula": "HgPu2F7", "space_group": "Cmmm", "property": "relaxed structure and formation energy", "method": {"name": "r²SCAN", "program": "dft", "known_error": "On compounds of Pa to Cm in our tests, with or without rVV10, it missed over 50 measured formation enthalpies by 0.07 to 0.08 eV per atom and 147 volumes by 2.2% on average."}, "notes": ["A learned potential took the relaxation's first steps, and DFT finished it. No distortion of lower symmetry was looked for, except any that an order of spins or orbitals brings, so the crystal may be unstable against one.", "The values with spin–orbit coupling rest on a further run, with no atom moved and the spins started along c. All the others leave it out. With Pa to Cm we haven't tested the coupling's effect on the formation energy against measurement, and it can differ much between functionals and between programs.", "The hull is built from a list of measured and predicted phases of these elements, in the same method. Most of those were relaxed by a learned potential and then loosely by DFT, which in a few left the potential's cell as it was.", "In our tests the cohesive energies of Th to Cm missed by up to 1 eV per atom.", "The density takes Pu's mass number as 244.", "The states at the Fermi level are averaged over about 0.1 eV.", "A label such as F1 counts that element's sites, in the structure's order.", "Our list of phases has no other structure of this formula, so none was compared.", "A partly filled 5f shell has several states in r²SCAN, and a calculation can end in one that is up to 0.1 eV per atom above the lowest, with another gap and another ranking of the magnetic orders.", "The moments on plutonium are the spins alone, without the orbital moment, which opposes the spin and is usually as large or larger. The real moments on plutonium, and their order, may be quite different, or they may vanish.", "Plutonium has no stable isotope, so this crystal is radioactive.", "Its two gaps alone don't show whether spin–orbit coupling has inverted the bands.", "r²SCAN can give a metal moments that are too large, or that the real one lacks, and can choose the wrong order."], "caution": "Some of these results are doubtful; see the notes after them.", "values": {"formation_energy_eV_per_atom": -3.494, "energy_above_hull_meV_per_atom": 132, "cohesive_energy_eV_per_atom": 4.8, "band_gap_eV": 0.0, "states_at_fermi_level_per_eV_per_atom": 0.62, "unenhanced_sommerfeld_coefficient_mJ_per_K2_per_mol_of_atoms": 1.47, "density_g_per_cm3": 6.89, "volume_Å3_per_atom": 19.81, "magnetic_order": "antiferromagnetic", "kind_of_order_is_decided_in_this_method": true, "net_moment_μB_per_formula_unit": 0.0, "formation_energy_with_spin_orbit_eV_per_atom": -3.492, "band_gap_with_spin_orbit_eV": 0.06, "dimensions_of_bonding": 3, "is_polar": false, "nearest_neighbours_Å": {"Pu–F": 2.24, "Hg–F": 3.27}, "neighbours": {"Hg": "10 F (8 at 3.27 and 2 at 3.88 Å) [8 more F at 4.21 Å]", "Pu": "7 F at 2.24 to 2.34 Å [PuF₇ pentagonal bipyramid]", "F1": "2 Pu at 2.29 Å (180° apart)", "F2": "2 Pu at 2.27 Å (179° apart) and 1 Hg at 3.88 Å", "F3": "2 Pu at 2.24 and 2.34 Å (116° apart) and 2 Hg at 3.27 Å"}, "shortest_distances_of_other_pairs_Å": {"Pu–Pu": 3.88}, "lowest_mixture_of_other_formulas": [{"formula": "PuF3", "space_group": "P6_3cm", "share_of_atoms": 0.8, "formation_energy_eV_per_atom": -4.194, "structure_is_by_analogy": true}, {"formula": "HgF", "space_group": "I4/mmm", "share_of_atoms": 0.2, "formation_energy_eV_per_atom": -1.358, "structure_is_from": "the Materials Project"}], "energy_above_that_mixture_meV_per_atom": 132}, "structure": {"cell": {"a": 7.087, "b": 12.307, "c": 4.542}, "sites": [["Hg", "2a", 0, 0, 0], ["Pu", "4j", 0, 0.3142, 0.5], ["F", "2c", 0.5, 0, 0.5], ["F", "4i", 0, 0.3153, 0], ["F", "8q", 0.1877, 0.1575, 0.5]], "relaxed_in": "r²SCAN", "before_relaxation": {"source": "a calculated one from the Alexandria database", "space_group": "Cmmm", "cell": {"a": 7.084, "b": 12.48, "c": 4.543}, "sites": [["Hg", "2a", 0, 0, 0], ["Pu", "4j", 0, 0.3167, 0.5], ["F", "2c", 0.5, 0, 0.5], ["F", "4i", 0, 0.3181, 0], ["F", "8q", 0.1881, 0.1584, 0.5]]}}, "notes_on_the_results": {"notes": ["Through its 10 F, Hg shares faces with 2 Hg and 4 Pu, and corners with 8 Pu. Through its 7 F, Pu shares faces with 2 Hg, edges with 2 Pu, and corners with 4 Hg and 3 Pu.", "The formation energy is relative to solid Hg, distorted δ-Pu (not its usual form, antiferromagnetic in r²SCAN, unlike the real metal) and F₂ molecules.", "In its magnetic order, a distortion strains the crystal by up to 0.6% and shifts atoms by up to 0.02 Å, which is averaged out in the structure that is given.", "r²SCAN puts the filled 5f levels of plutonium too high and the empty ones too low, which can close a gap. Such salts are usually insulators, so the real crystal may well have a gap."]}, "run_times": {"relaxation_and_ground_state": ["The learned potential PET-OMat, first guess at the structure, which DFT may not use (10 atoms): 15 s on 4 vCPUs (Intel Xeon).", "r²SCAN single point, 9 runs (spin-polarised): from 18 s (10 atoms, 48 k-points) to 48 s (10 atoms, 96 k-points, light settings) on 4 vCPUs, summing to 5.8 min.", "r²SCAN single point, 5 runs (20 atoms, 48 k-points, spin-polarised, light settings): 15 to 47 s each on 16 vCPUs, summing to 2.0 min.", "r²SCAN relaxation, 5 runs (spin-polarised): from 36 s (10 atoms, 480 k-points, 2 steps) to 2.9 min (20 atoms, 96 k-points, 10 steps) on 16 vCPUs, summing to 9.4 min.", "r²SCAN single point with band energies (20 atoms, 240 k-points, bands at 178 k-points, spin-polarised): 2.9 min on 16 vCPUs (Intel Xeon).", "r²SCAN single point with density of states (20 atoms, 48 k-points, 384-point k-mesh for the density of states, spin-polarised): 62 s on 16 vCPUs (Intel Xeon).", "r²SCAN+SOC single point with density of states (20 atoms, 48 k-points, 384-point k-mesh for the density of states): 16 min on 16 vCPUs (Intel Xeon).", "r²SCAN+SOC single point with band energies, 2 runs (20 atoms, 48 k-points): 4.5 min (bands at 13 k-points) and 25 min (with a search for the band edges over many further k-points) on 16 vCPUs.", "Together these used 17 vCPU-hours."]}}